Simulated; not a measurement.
{"formula": "CdSiP2", "space_group": "I-42d", "property": "the elastic constants, and the bulk, shear and Young's moduli", "method": {"name": "small strains, starting from the crystal as relaxed in rev-vdW-DF2", "program": "VASP 6.6.1", "run_in": "rev-vdW-DF2", "as_run": ["VASP strained the relaxed crystal, in rev-vdW-DF2."], "in_general": "The cell is strained slightly along each independent direction, its atoms are relaxed, and the elastic constants are read from the stresses, in the ground state's own method and magnetic order. The moduli are Hill's means for a dense polycrystal at 0 K. They say how a perfect crystal gives at first, and nothing of when it yields or breaks. Our DFT code, VASP or ABINIT gives the forces and stresses, and our own scripts fit the constants to them. Outside our DFT code they also relax the atoms, and they correct VASP's stress for its cutoff."}, "notes": ["VASP strained the relaxed crystal, in rev-vdW-DF2."], "values": {"bulk_modulus_in_GPa": 78, "shear_modulus_in_GPa": 39, "Young's_modulus_in_GPa": 100}, "structure": {"cell": {"a": 5.692, "c": 10.541}, "sites": [["Cd", "4a", 0, 0, 0], ["Si", "4b", 0, 0, 0.5], ["P", "8d", 0.2941, 0.25, 0.125]], "relaxed_in": "rev-vdW-DF2", "starting_structure": "a calculated one from the Open Quantum Materials Database"}, "notes_on_the_results": {"notes": ["Elastic constants in GPa (atoms relaxed under strains of about 1%, x along a and y in the plane of a and b): C₁₁ = 117, C₁₂ = 56.7, C₁₃ = 62.7, C₃₃ = 102, C₄₄ = 52.9, C₆₆ = 49.9.", "A polycrystal, by Hill's mean: bulk modulus 77.9 GPa, shear modulus 38.9 GPa, Young's modulus 100 GPa, Poisson's ratio 0.29."]}, "run_times": {"this_calculation": ["The learned potential PET-OMat, finite-difference Hessian to precondition DFT's relaxation, 5 runs (8 atoms): 7 to 11 s each on 4 vCPUs (AMD EPYC), summing to 50 s.", "VASP, rev-vdW-DF2 relaxation in a fixed cell for the elastic constants, 5 runs (8 atoms, 5×5×5 k-mesh): from 48 s (2 steps) to 2.1 min (3 steps) on 16 vCPUs, summing to 7.0 min.", "Together these used 1.9 vCPU-hours."]}}